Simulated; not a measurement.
{"formula": "Mg3NiPd2In3", "space_group": "P-62m", "property": "plasma frequency and Fermi velocity", "method": {"name": "r²SCAN", "program": "The DFT code and BoltzTraP2 26.3.1", "known_error": "In our tests on 28 metals, its plasma frequencies missed the measured ones by 13% in the median and were mostly too high, most of all in the magnets Fe and FeSn, at 1.7 and 2.6 times the measured."}, "notes": ["BoltzTraP2 interpolated the bands from 1769 irreducible k-points. The sums over the Fermi surface are at 300 K, without spin–orbit coupling. The plasma frequency is Drude's, unscreened. All electrons are taken to have one mean free path λ, which isn't calculated. Correlations that make electrons heavier are left out."], "structure": {"cell": {"a": 7.578, "c": 3.258}, "sites": [["Mg", "3f", 0.3914, 0, 0], ["Ni", "1a", 0, 0, 0], ["Pd", "2d", "1/3", "2/3", 0.5], ["In", "3g", 0.7288, 0, 0.5]], "relaxed_in": "r²SCAN", "starting_structure": "a calculated one from the Alexandria database"}, "values": {"plasma_frequency_eV": 5.51, "rms_fermi_velocity_1e5_m_per_s": 7.78, "resistivity_times_mean_free_path_1e-16_ohm_m2": 13.3, "lowest_plasma_frequency_eV": 5.27, "highest_plasma_frequency_eV": 5.63, "resistivity_times_mean_free_path_along_best_axis_1e-16_ohm_m2": 13.2, "resistivity_times_mean_free_path_along_worst_axis_1e-16_ohm_m2": 13.4}, "ground_state": {"method": "r²SCAN", "program": "dft", "energy_above_hull_meV_per_atom": 13, "magnetic_order": "none"}, "notes_on_the_results": {"notes": ["The plasma frequency is 5.63 eV in the ab plane and 5.27 along c, with a root mean square of 5.51. On their own k-mesh, these sums have 0.35 states per eV and atom at the Fermi level.", "The resistivity times λ is 13.4 × 10⁻¹⁶ Ω m² in the ab plane and 13.2 along c, with a harmonic mean of 13.3."]}, "run_times": {"this_property": ["r²SCAN single point with band energies, 2 runs (9 atoms, 324 k-points): 25 s (bands at 56 k-points) and 45 s (bands at 132 k-points) on 4 vCPUs (AMD EPYC).", "r²SCAN single point with band energies, 8 runs (9 atoms, 324 k-points): from 17 s (bands at 285 k-points) to 33 s (bands at 885 k-points) on 16 vCPUs (AMD EPYC), summing to 3.2 min.", "BoltzTraP2, band interpolation and Boltzmann transport, 5 runs (9 atoms, 6 bands): from 9 s (285 irreducible k-points) to 31 s (1,769 irreducible k-points) on 4 vCPUs (AMD EPYC), summing to 76 s.", "Together these used 61 vCPU-minutes."]}}